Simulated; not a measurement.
{"formula": "V2PdPt3", "space_group": "Pmm2", "property": "surface energy and work function", "of": {"face": "(0 1 0)", "terminations": ["VPt2, with VPdPt at 1.91 Å beneath it as cut", "VPdPt, with VPt2 at 1.91 Å beneath it as cut"]}, "method": {"name": "r²SCAN on a slab", "program": "dft", "known_error": "In our r²SCAN tests on four faces of Fe and Ni, work functions were 0.25 to 1.0 eV too low, and Fe's mean surface energy matched measurement; other magnets' are untested."}, "notes": ["The slab was started in the crystal's magnetic order, and no other was tried at the face.", "The surface stress is rough: in our test on one face of a metal, it went from 0.8 to 1.9 N/m with the mesh and the thickness.", "The moments are sizes, for each element's outermost atoms, however deep those lie. Each is within a sphere whose radius is about 0.4 of its atom's shortest bond, so a change in that bond at the face changes the value by that alone.", "The cut breaks 26.4 V–Pt (2.69 to 2.72 Å), 8.8 Pd–Pt (2.74 to 2.75 Å), 8.8 Pt–Pt (2.78 to 2.79 Å) and 8.8 V–Pd (2.72 to 2.73 Å) bonds per nm², for the two new faces together.", "The slab's two sides differ, so its energy and stress are their means, and any pair of numbers is in the order of the terminations.", "The slab is bare and stoichiometric. A learned potential (PET-OMat) chose its cut and starting positions, from which r²SCAN relaxed it, with its middle held. A reconstruction may have been missed, and no other thickness was tried.", "The values leave out spin–orbit coupling.", "The remaining notes are on the crystal's structure and ground state.", "r²SCAN can give a metal moments that are too large, or that the real one lacks, and can choose the wrong order."], "structure": {"cell": {"a": 2.731, "b": 3.822, "c": 8.335}, "sites": [["V", "1a", 0, 0, 0], ["V", "1d", 0.5, 0.5, 0.4995], ["Pd", "1a", 0, 0, 0.6648], ["Pt", "1a", 0, 0, 0.3422], ["Pt", "1d", 0.5, 0.5, 0.1624], ["Pt", "1d", 0.5, 0.5, 0.836]], "relaxed_in": "r²SCAN", "starting_structure": "a calculated one from the Open Quantum Materials Database", "slab": {"atoms": 36, "thickness_A": 11.5, "surface_cell": {"a": 5.46, "b": 8.33, "gamma": 90.0}}}, "values": {"mean_surface_energy_J_per_m2": 2.61, "work_function_eV": [4.7, 4.62], "mean_tensile_surface_stress_averaged_over_directions_N_per_m": 1.9, "outer_atoms_move_out_from_slab_middle_A": [{"Pt": 0.0, "V": -0.1}, {"Pt": -0.01, "V": -0.13, "Pd": 0.05}], "moment_within_spheres_of_topmost_atoms_μB": [{"V": 1.99}, {"V": 1.94}], "their_moment_within_spheres_in_the_crystal_μB": [{"V": 1.22}, {"V": 1.18}]}, "ground_state": {"method": "r²SCAN", "program": "dft", "energy_above_hull_meV_per_atom": 5, "magnetic_order": "antiferromagnetic"}, "run_times": {"this_property": ["The learned potential PET-OMat, first guess at the structure, which DFT may not use (12 atoms): 13 s on 4 vCPUs (Intel Xeon).", "The learned potential PET-OMat, screening and relaxations of candidate slabs, 3 runs (at most 96 atoms): from 30 s (1 face) to 1.9 min (12 faces) on 16 vCPUs, summing to 3.4 min.", "r²SCAN relaxation in a fixed cell, 4 runs (spin-polarised, cell with vacuum): from 55 s (24 atoms, 64 k-points, 4 steps) to 3.6 min (36 atoms, 35 k-points, 4 steps) on 16 vCPUs (AMD EPYC), summing to 8.1 min.", "r²SCAN single point, 7 runs (spin-polarised): from 56 s (24 atoms, 144 k-points, cell with vacuum) to 3.5 min (36 atoms, 84 k-points, cell with vacuum) on 16 vCPUs (AMD EPYC), summing to 12 min.", "Together these used 6.3 vCPU-hours.", "These runs were for 4 cuts of its faces together."]}}